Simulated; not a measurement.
{"formula": "BaRu2Sn2B", "space_group": "P4/mmm", "property": "optical response and colour of a metal", "method": {"name": "r²SCAN", "program": "dft", "known_error": "In our tests on 21 metals, its reflectance near 633 nm missed the measured one by 4 percentage points in the median, but by 19 to 28 in copper, TiN and AuAl₂, and in an earlier test by 38 in VN."}, "notes": ["The spectrum is that of independent particles, without local fields or spin–orbit coupling. The free electrons' damping isn't calculated, but taken as 0.1 eV. The transitions between bands are smeared by 0.1 eV, and their lifetimes, which would smooth peaks and dips, are left out.", "A reflectance is a flat surface's at normal incidence, and the colour is that of its mirror reflection in daylight. They and ε are means over polarisations. The film is free-standing and has that mean ε, and the sunlight is AM1.5G. The sphere is far smaller than the wavelength, and a value for a range is a mean over photon energy. The dip is the lowest clear local minimum from 390 to 750 nm, and its place is only rough.", "The lowest plasmon is taken as the first energy at which ε₁ rises through zero with an ε₂ under 2, or under 5 if that zero is sharp. The strongest peak of energy loss can lie far higher."], "structure": {"cell": {"a": 4.29, "c": 6.687}, "sites": [["Ba", "1a", 0, 0, 0], ["Ru", "2e", 0, 0.5, 0.5], ["Sn", "2h", 0.5, 0.5, 0.2553], ["B", "1b", 0, 0, 0.5]], "relaxed_in": "r²SCAN", "starting_structure": "a calculated one from the Alexandria database"}, "values": {"unscreened_plasma_energy_of_free_electrons_eV": 3.23, "least_unscreened_plasma_energy_over_polarisations_eV": 3.0, "polarisation_of_plasmon_and_onset": "along c", "lowest_plasmon_eV": 5.24, "interband_onset_eV": null, "reflectance_percent": {"450 nm": 42, "550 nm": 40, "633 nm": 47, "650 nm": 48}, "permittivity_at_633_nm": {"ε1": 3.2, "ε2": 15}, "dip_in_reflectance": {"wavelength_nm": 540, "reflectance_percent": 39}, "interband_ε2": {"0.5 eV": 9.5, "0.75 eV": 21, "1 eV": 22, "1.25 eV": 16, "1.5 eV": 19, "2 eV": 15, "3 eV": 14, "5 eV": 6.9}, "colour_CIELAB": {"L*": 70, "a*": 5, "b*": -1, "C*": 5}, "sunlight_absorbed_by_an_opaque_piece_percent": 53, "daylight_through_a_10_nm_film_percent": 34, "width_of_hyperbolic_range_eV": 0.0, "absorption_of_a_small_sphere_in_water_um2_per_um3": {"400 to 700 nm": 14, "700 to 1350 nm": 5.4}, "mean_interband_ε2_from_800_to_2500_nm": 18}, "ground_state": {"method": "r²SCAN", "program": "dft", "energy_above_hull_meV_per_atom": 86, "magnetic_order": "none"}, "notes_on_the_results": {"notes": ["The free electrons' plasma energy is 3.23 eV (3.0 across c and 3.6 along c). The plasmon is given for light polarised along c, where the crystal conducts best. That polarisation's ε₁ first rises through zero at 0.59 eV, but with an ε₂ of 23 that is too damped to count as a plasmon. The lowest zero that is sharp, or has little loss, is the plasmon at 5.24 eV. By axis, the lowest plasmons are: none under 8 eV (a zero at 0.53 eV is too damped) across c and 5.24 eV (a zero at 0.59 eV is too damped) along c.", "Up to 8 eV, the mean ε₂ of the transitions between bands has local peaks of 25 at 0.9 eV and 22 at 1.6 eV. For light polarised along c, the ε₂ of the transitions between bands is already over 1 at 0.3 eV, the lowest energy that is looked at, so no onset is given. A clear window, in which it stays under 1 just above the plasmon, is looked for only where the plasmon lies under 5 eV.", "At 633 nm, by axis, ε is 5.4 + 17i across c and −1.1 + 12i along c.", "The absorption of a small sphere of it in water has no strong, clear peak between 0.5 and 5 eV, but rises to 71 μm² per μm³ by 5 eV. The sphere's plasmon needs ε₁ near −3.5 and a small ε₂.", "From 3.45 eV to 4.43 eV, ε₁ is negative for one polarisation and positive for another, and that is the widest of several such stretches. But to count as hyperbolic it has to be larger in size than ε₂ in both, and no such range is 0.05 eV wide. Within that stretch it comes nearest at 3.92 eV, where ε is 2.7 + 11i across c and −2.6 + 10i along c."]}, "run_times": {"this_property": ["r²SCAN single point with independent-particle optics (6 atoms, 490 k-points, 245-point k-mesh for the optics, 89 bands, k·p interpolation between the k-points): 74 s on 4 vCPUs (Intel Xeon)."]}}